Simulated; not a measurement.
{"title": "Se (adatom) + Si (top layer) → Se (top layer) + Si (adatom), on Si₀.₇₅Ge₀.₂₅(001)-2×1, strained to the lattice of Si (−1.0%), with its path", "sort": "an adatom's exchange into the top layer", "process": "epitaxy on Si₀.₇₅Ge₀.₂₅ from the vapour, or its doping, pretreatment or contamination", "equation": "Se (adatom) + Si (top layer) → Se (top layer) + Si (adatom)", "surface": "Si₀.₇₅Ge₀.₂₅(001)-2×1, strained to the lattice of Si (−1.0%): rows of dimers, eight to a cell. It is clean. Before the step it holds one adatom, in the lowest place that was found outside the top layer. The displaced atom ends wherever the lowest path that was found leaves it, which needn't be its own lowest place.", "series": [{"series": "an adatom's exchange into the top layer, as the dopant changes (crystal: Si₀.₇₅Ge₀.₂₅; face: (001)-2×1; cover: none; strain: that of growth on Si)", "what_changes": "the dopant", "here": "Se"}, {"series": "an adatom's exchange into the top layer, as the crystal changes (dopant: Se; face: (001)-2×1; cover: none; strain: that of growth on Si)", "what_changes": "the crystal", "here": "Si₀.₇₅Ge₀.₂₅"}], "method": {"slab": "The slab has 7 atomic layers, and was built, before its strain, at the weighted mean of the r²SCAN+rVV10 lattice constants of Si and Ge. Its atoms are in one fixed random arrangement, apart from the site's, and other arrangements would give other values. Its lowest two layers are held, as is the underside's ending of H. The top's reconstruction and cover were chosen, and weren't tested against others. For this record DFT relaxed all but the 64 held atoms of the slab's 145 (Ge₂₇Si₈₅H₃₂Se), in a periodic cell of 15.37 by 15.37 Å at 90° (2.36 nm²) that is 25 Å high.", "dft": "Plane-wave PAW DFT in our DFT code, with a cutoff of 510 eV (around which the plane waves fade out), the single k-point (0.25, 0.25), Gaussian smearing of 0.02 eV and a dipole correction. Structures were converged on r²SCAN+rVV10's own forces, to 0.03 eV/Å unless a doubt says otherwise, by our optimiser, in which a learned potential only chooses the next point. Each energy is then a single point with a search for lower electronic states, magnetic ones included. The values in HSE06-D3(BJ), rev-vdW-DF2 and RPBE are such single points on r²SCAN+rVV10's structures, and not those methods' own minima or saddles. RPBE has no dispersion term, so can put a state that dispersion binds, as it does a large adsorbed molecule, far too high.", "search": "Paths were searched with the potential PET-MAD (PET-MAD-S 1.6, learned from r²SCAN without spin), with D3(BJ) added. It relaxed 32 chains of images to 8 given ends, and found 31 paths, repeats included. 6 of the lowest paths were then tried in DFT. The record gives one that runs downhill from the gas if there is one, and otherwise the lowest, preferring those without side reactions. Each saddle has a negative curvature in DFT, and was followed down on both sides. A lower path, or another reaction altogether, may exist.", "zero_point_terms": "They are harmonic, from the vibrations of 5 atoms at and around the reacting bonds, with all the others held. Each is for r²SCAN+rVV10's own states, and needn't suit a method whose value is between others. ", "warnings": "The optimiser's points go through the program's interface for dynamics, which can warn of a trajectory's energy whenever the search jumps to an unrelated structure. A real change of electronic state at a given structure shows against its single point, and is then listed as a doubt."}, "known_errors": ["This sort of step hasn't been checked against measurements. Where 17 of our saddles' energies from the gas were set against experiments, mostly for small molecules on silicon and metals, r²SCAN+rVV10 was off by 0.38 eV on average (70% of their mean size), and too low in 16. On the same structures the error was 0.30 eV (55%) in rev-vdW-DF2, 0.28 eV (51%) in RPBE.", "In 94 random steps of this kind, a second search with two to four times the tries found a path more than 0.1 eV lower, or one with no barrier, in 6, where barriers averaged 1.0 eV. Six slower ones hadn't ended, and neither search can find a mechanism that wasn't among its routes.", "On our structures, mostly of non-metals, VASP's single points repeated 133 of r²SCAN+rVV10's barriers to 0.008 eV on average (1% of their mean size), and 159 reaction energies to 0.012 eV (1%). A finer k-mesh moved such values by under 0.01 eV on average (under 1%), and by 0.17 eV at most.", "Energies are electronic ones, extrapolated to no smearing, with no zero-point, thermal or entropy terms and no spin–orbit coupling. They hold for this slab and coverage, and the slab's size wasn't varied for this case."], "doubts": ["Some of these results are doubtful; see the notes after them."], "reacting_bonds": {"site_and_mechanism": "the Se adatom takes a top Si atom's place, and pushes it out onto the surface"}, "outcome": "7 saddles were found on the path.", "values": [{"quantity": "barrier", "definition": "The energy of saddle 5 less that of the surface before the step. It's the path's largest rise from a minimum to a later saddle. In rev-vdW-DF2 and RPBE, another of the path's saddles or minima gives a larger value, which is the one given.", "eV": {"r²SCAN+rVV10": 1.68, "HSE06-D3(BJ)": 1.62, "rev-vdW-DF2": 1.58, "RPBE": 1.66}, "agreement": "The slab's 3 methods with dispersion span 0.10 eV, or 6% of r²SCAN+rVV10's value.", "zero_point_term_to_add_eV": {"r²SCAN+rVV10": -0.04}}, {"quantity": "reverse barrier", "definition": "The energy of saddle 5 less that of the path's end. It's the largest such rise on the way back from the path's end. In rev-vdW-DF2 and RPBE, another of the path's saddles or minima gives a larger value, which is the one given.", "eV": {"r²SCAN+rVV10": 1.28, "HSE06-D3(BJ)": 1.19, "rev-vdW-DF2": 1.33, "RPBE": 1.32}, "agreement": "The slab's 3 methods with dispersion span 0.14 eV, or 11% of r²SCAN+rVV10's value.", "zero_point_term_to_add_eV": {"r²SCAN+rVV10": -0.02}}, {"quantity": "reaction energy", "definition": "The energy of the path's end less that of the surface before the step. It's negative where the step releases energy. The product is the minimum in which this path ends, and may not be the lowest.", "eV": {"r²SCAN+rVV10": 0.4, "HSE06-D3(BJ)": 0.42, "rev-vdW-DF2": 0.25, "RPBE": 0.34}, "agreement": "The slab's 3 methods with dispersion agree on the sign, and span 0.17 eV, or 42% of r²SCAN+rVV10's value. RPBE, without dispersion, has the same sign as r²SCAN+rVV10.", "zero_point_term_to_add_eV": {"r²SCAN+rVV10": -0.02}}], "rate_constants": {"about": "log₁₀ of rates in s⁻¹ over one saddle at one site, by harmonic transition-state theory. Each takes its method's energies, and r²SCAN+rVV10's quantum vibrations of the atoms that the zero-point terms cover, with those under 50 cm⁻¹ raised to that. The spread is that of the methods with dispersion. It isn't the whole error, since tunnelling, other paths, anharmonic motion and the other atoms' entropy are left out. None is given where a barrier is too low for the theory, or from a molecule that the method binds by under 3kT. They haven't been checked against measurements, and aren't rates of growth or etching.", "tables": [{"of": "From the surface before the step over saddle 5. In rev-vdW-DF2 and RPBE another saddle or minimum gives a larger rise, so there the step is probably slower. ", "rates": [{"celsius": 400, "log10_per_second": {"r²SCAN+rVV10": 0.5, "HSE06-D3(BJ)": 1.0, "rev-vdW-DF2": 2.8, "RPBE": 1.5}, "spread_in_decades": 2.3}, {"celsius": 600, "log10_per_second": {"r²SCAN+rVV10": 3.4, "HSE06-D3(BJ)": 3.7, "rev-vdW-DF2": 5.1, "RPBE": 4.2}, "spread_in_decades": 1.7}, {"celsius": 800, "log10_per_second": {"r²SCAN+rVV10": 5.2, "HSE06-D3(BJ)": 5.5, "rev-vdW-DF2": 6.6, "RPBE": 5.8}, "spread_in_decades": 1.4}, {"celsius": 1000, "log10_per_second": {"r²SCAN+rVV10": 6.4, "HSE06-D3(BJ)": 6.6, "rev-vdW-DF2": 7.6, "RPBE": 7.0}, "spread_in_decades": 1.2}]}, {"of": "Backwards from the path's end over saddle 5. In rev-vdW-DF2 and RPBE another saddle or minimum gives a larger rise, so there the step is probably slower. ", "rates": [{"celsius": 400, "log10_per_second": {"r²SCAN+rVV10": 3.4, "HSE06-D3(BJ)": 4.0, "rev-vdW-DF2": 4.5, "RPBE": 4.0}, "spread_in_decades": 1.1}, {"celsius": 600, "log10_per_second": {"r²SCAN+rVV10": 5.6, "HSE06-D3(BJ)": 6.1, "rev-vdW-DF2": 6.5, "RPBE": 6.1}, "spread_in_decades": 0.9}, {"celsius": 800, "log10_per_second": {"r²SCAN+rVV10": 7.0, "HSE06-D3(BJ)": 7.4, "rev-vdW-DF2": 7.7, "RPBE": 7.3}, "spread_in_decades": 0.7}, {"celsius": 1000, "log10_per_second": {"r²SCAN+rVV10": 7.9, "HSE06-D3(BJ)": 8.2, "rev-vdW-DF2": 8.5, "RPBE": 8.2}, "spread_in_decades": 0.6}]}]}, "notes": ["HSE06-D3(BJ)'s values are less sure, since the program warned of the surface before the step, saddle 1, saddle 2, saddle 3, saddle 4, saddle 5, saddle 6, saddle 7 and the path's end (dispersion reference change)."], "states": {"about": "All of these are r²SCAN+rVV10's, unless a key names another method. An atom's number is its place in the cell, and a bonded neighbour is any atom within about 1.3 times the sum of the covalent radii, which at a saddle can be a mere contact. Energies count from the surface before the step, with any arriving gas far away. An imaginary wavenumber is from DFT's curvature along a direction that the optimiser's model gave, so its size is a lower limit. Bader's charges are left out where their basins were doubtful, and on a slab with covalent bonds between like atoms, where their signs can mislead. Löwdin's are on another scale, and are too positive by the electrons that their orbitals miss, as their mean shows. Atoms' moments are Hirshfeld's. A slab's gap and edges are those of the whole thin slab at its k-points, surface states and underside included, so they aren't the material's own. Those points omit Γ, so they can overstate even the slab's gap, and serve only to compare states. The dipole is the whole cell's, and is positive where its positive end is on top.", "in_order": [{"state": "the surface before the step", "is": "a minimum", "energy_eV": 0.0, "bonded_neighbours_Å": {"Si16": "Si15 2.31, Si28 2.35, Se145 2.33, Ge32 2.39", "Se145": "Si15 2.30, Si16 2.33"}, "loewdin_charges_e": {"Si16": 0.2, "Se145": -0.16, "mean of all atoms": 0.04}, "gap_eV": {"r²SCAN+rVV10": 0.73, "HSE06-D3(BJ)": 1.11}, "band_edges_from_the_vacuum_eV": {"r²SCAN+rVV10": {"highest_filled": -5.35, "lowest_empty": -4.62}, "HSE06-D3(BJ)": {"highest_filled": -5.52, "lowest_empty": -4.41}}, "dipole_e_Å": -0.28}, {"state": "the path's start", "is": "a minimum", "energy_eV": 0.0}, {"state": "saddle 1", "is": "a saddle", "energy_eV": 0.19, "imaginary_wavenumber_per_cm": 149, "bonded_neighbours_Å": {"Si16": "Si15 2.31, Si28 2.33, Se145 2.31, Ge32 2.38", "Se145": "Si15 2.31, Si16 2.31"}, "loewdin_charges_e": {"Si16": 0.21, "Se145": -0.16, "mean of all atoms": 0.04}, "moments_muB": {"cell": 0.0, "Si11": -0.33, "Si12": 0.3}, "gap_eV": {"r²SCAN+rVV10": 0.53, "HSE06-D3(BJ)": 0.85}, "dipole_e_Å": -0.26}, {"state": "intermediate 1", "is": "a minimum", "energy_eV": 0.12}, {"state": "saddle 2", "is": "a saddle", "energy_eV": 1.32, "imaginary_wavenumber_per_cm": 125, "bonded_neighbours_Å": {"Si16": "Si15 2.30, Si28 2.30, Se145 2.32, Ge32 2.41", "Se145": "Si16 2.32, Si12 2.82, Si15 2.91"}, "loewdin_charges_e": {"Si16": 0.22, "Se145": -0.2, "mean of all atoms": 0.04}, "gap_eV": {"r²SCAN+rVV10": 0.66, "HSE06-D3(BJ)": 1.02}, "dipole_e_Å": -0.36, "other_bonds_since_the_reactants": "Si12–Se145 formed"}, {"state": "intermediate 2", "is": "a minimum", "energy_eV": 0.65, "other_bonds_since_the_reactants": "Si12–Se145 formed, and Si15–Se145 parted"}, {"state": "saddle 3", "is": "a saddle", "energy_eV": 1.51, "imaginary_wavenumber_per_cm": 46, "bonded_neighbours_Å": {"Si16": "Se145 2.22, Ge32 2.37, Si28 2.38, Si15 2.39", "Se145": "Si16 2.22, Si28 2.81"}, "loewdin_charges_e": {"Si16": 0.29, "Se145": -0.23, "mean of all atoms": 0.04}, "moments_muB": {"cell": 0.0, "Si15": 0.53, "Si11": -0.43, "Si12": 0.41, "Se145": -0.39}, "gap_eV": {"r²SCAN+rVV10": 0.51, "HSE06-D3(BJ)": 0.84}, "dipole_e_Å": -0.31, "other_bonds_since_the_reactants": "Si28–Se145 formed, and Si15–Se145 parted"}, {"state": "intermediate 3", "is": "a minimum", "energy_eV": 1.12, "other_bonds_since_the_reactants": "Si12–Si39 and Si28–Se145 formed, and Si15–Se145 parted"}, {"state": "saddle 4", "is": "a saddle", "energy_eV": 1.26, "imaginary_wavenumber_per_cm": 133, "bonded_neighbours_Å": {"Si16": "Se145 2.24, Si15 2.34, Si28 2.76, Ge32 2.37", "Se145": "Si16 2.24, Si28 2.37"}, "loewdin_charges_e": {"Si16": 0.39, "Se145": -0.14, "mean of all atoms": 0.04}, "moments_muB": {"cell": 0.0, "Si11": -0.32, "Si12": 0.3}, "gap_eV": {"r²SCAN+rVV10": 0.42, "HSE06-D3(BJ)": 0.73}, "dipole_e_Å": -0.29, "other_bonds_since_the_reactants": "Si28–Se145 formed, and Si15–Se145 parted"}, {"state": "intermediate 4", "is": "a minimum", "energy_eV": 1.16, "other_bonds_since_the_reactants": "Si28–Se145 formed, and Si15–Se145 parted"}, {"state": "saddle 5", "is": "a saddle", "energy_eV": 1.68, "imaginary_wavenumber_per_cm": 80, "bonded_neighbours_Å": {"Si16": "Si15 2.27, Si31 2.74, Se145 2.32, Ge32 2.56", "Se145": "Si16 2.32, Si28 2.35, Ge32 2.88"}, "loewdin_charges_e": {"Si16": 0.23, "Se145": -0.08, "mean of all atoms": 0.04}, "gap_eV": {"r²SCAN+rVV10": 0.59, "HSE06-D3(BJ)": 0.94}, "dipole_e_Å": -0.28, "other_bonds_since_the_reactants": "Si16–Si31, Si28–Se145 and Ge32–Se145 formed, and Si15–Se145 and Si16–Si28 parted"}, {"state": "intermediate 5", "is": "a minimum", "energy_eV": 1.45, "other_bonds_since_the_reactants": "Si3–Si16, Si16–Si31, Si28–Se145 and Ge32–Se145 formed, and Si15–Se145, Si16–Si28 and Si16–Ge32 parted"}, {"state": "saddle 6", "is": "a saddle", "energy_eV": 1.53, "imaginary_wavenumber_per_cm": 84, "bonded_neighbours_Å": {"Si16": "Si15 2.26, Si3 2.41, Si31 2.49", "Se145": "Si28 2.38, Ge32 2.46"}, "loewdin_charges_e": {"Si16": 0.24, "Se145": -0.15, "mean of all atoms": 0.04}, "gap_eV": {"r²SCAN+rVV10": 0.61, "HSE06-D3(BJ)": 0.93}, "dipole_e_Å": -0.26, "other_bonds_since_the_reactants": "Si3–Si16, Si16–Si31, Si28–Se145 and Ge32–Se145 formed, and Si15–Se145, Si16–Si28, Si16–Ge32 and Si16–Se145 parted"}, {"state": "intermediate 6", "is": "a minimum", "energy_eV": 1.42, "other_bonds_since_the_reactants": "Si3–Si16, Si16–Si31, Si28–Se145 and Ge32–Se145 formed, and Si15–Se145, Si16–Si28, Si16–Ge32 and Si16–Se145 parted"}, {"state": "saddle 7", "is": "a saddle", "energy_eV": 1.43, "imaginary_wavenumber_per_cm": 93, "bonded_neighbours_Å": {"Si16": "Si15 2.19, Si3 2.37, Si31 2.54", "Se145": "Si28 2.31, Ge32 2.44"}, "loewdin_charges_e": {"Si16": 0.15, "Se145": -0.22, "mean of all atoms": 0.04}, "gap_eV": {"r²SCAN+rVV10": 0.68, "HSE06-D3(BJ)": 1.06}, "dipole_e_Å": -0.26, "other_bonds_since_the_reactants": "Si3–Si16, Si16–Si31, Si28–Se145 and Ge32–Se145 formed, and Si15–Se145, Si16–Si28, Si16–Ge32 and Si16–Se145 parted"}, {"state": "the path's end", "is": "a minimum", "energy_eV": 0.4, "bonded_neighbours_Å": {"Si16": "Si15 2.33, Si3 2.35, Si31 2.41", "Se145": "Si28 2.42, Si15 2.45, Ge32 2.58"}, "loewdin_charges_e": {"Si16": -0.01, "Se145": -0.04, "mean of all atoms": 0.04}, "gap_eV": {"r²SCAN+rVV10": 0.71, "HSE06-D3(BJ)": 1.09}, "dipole_e_Å": -0.31, "other_bonds_since_the_reactants": "Si3–Si16, Si16–Si31, Si28–Se145 and Ge32–Se145 formed, and Si16–Si28, Si16–Ge32 and Si16–Se145 parted"}]}, "structures": {"about": "Positions in Å of the reacting groups and the atoms that hold them, with the vacuum along +z. The slab is periodic in its plane, so two bonded atoms may be printed a cell apart. The minima and saddles are r²SCAN+rVV10's.", "the path's start": "Si3 8.77 15.42 14.70; Si12 11.01 7.69 15.44; Si15 8.55 11.54 14.97; Si16 10.86 11.52 14.97; Si28 11.44 9.49 13.95; Si31 7.80 13.47 13.89; Ge32 11.46 13.59 13.93; Se145 9.67 11.54 16.98", "saddle 1": "Si3 8.76 15.41 14.71; Si12 10.61 7.67 14.85; Si15 8.48 11.55 14.99; Si16 10.79 11.57 15.00; Si28 11.47 9.61 13.92; Si31 7.78 13.47 13.89; Ge32 11.45 13.59 13.93; Se145 9.63 11.56 17.00", "saddle 2": "Si3 8.76 15.42 14.70; Si12 10.43 8.01 15.01; Si15 8.61 11.42 14.71; Si16 10.90 11.45 14.92; Si28 11.48 9.62 13.65; Si31 7.75 13.45 13.96; Ge32 11.51 13.60 14.00; Se145 10.27 10.20 16.78", "saddle 3": "Si3 8.75 15.40 14.67; Si12 10.74 7.68 14.99; Si15 8.46 11.57 15.15; Si16 10.84 11.62 15.07; Si28 11.51 9.62 13.96; Si31 7.80 13.42 13.87; Ge32 11.45 13.58 13.87; Se145 12.28 10.65 16.45", "saddle 4": "Si3 8.69 15.38 14.64; Si12 10.80 7.50 15.09; Si15 8.13 11.68 15.49; Si16 10.41 11.70 14.95; Si28 11.60 9.39 14.01; Si31 7.78 13.38 13.86; Ge32 11.36 13.53 13.79; Se145 11.96 10.52 16.06", "saddle 5": "Si3 8.75 15.30 14.70; Si12 10.97 7.69 15.42; Si15 7.71 11.50 15.46; Si16 9.82 12.35 15.37; Si28 11.49 9.41 13.90; Si31 7.71 13.35 13.92; Ge32 11.37 13.77 13.91; Se145 11.87 11.28 15.27", "saddle 6": "Si3 8.74 15.16 15.03; Si12 10.92 7.80 15.34; Si15 7.04 11.58 15.19; Si16 8.63 12.96 16.02; Si28 11.41 9.69 13.97; Si31 7.80 13.37 13.71; Ge32 11.51 13.57 13.82; Se145 11.34 11.64 15.33", "saddle 7": "Si3 8.64 15.29 14.92; Si12 10.98 7.75 15.31; Si15 7.48 11.59 15.22; Si16 8.05 13.43 16.26; Si28 11.49 9.64 13.93; Si31 7.76 13.39 13.73; Ge32 11.49 13.48 13.92; Se145 11.59 11.48 15.32", "the path's end": "Si3 8.68 15.17 15.14; Si12 10.99 7.72 15.37; Si15 8.56 11.68 15.14; Si16 7.39 13.45 16.09; Si28 11.41 9.52 13.87; Si31 7.73 13.42 13.71; Ge32 11.46 13.65 13.83; Se145 11.00 11.51 15.19"}, "notes_on_the_results": {"doubts": ["In at least one state a bare dimer is flat, with opposed spins, where the clean face's are buckled. "]}, "run_times": ["relaxations with the learned potential PET-MAD and D3(BJ), 5 runs (145 atoms): 77 to 606 s each on 8 vCPUs (Intel Xeon).", "r²SCAN+rVV10 relaxation in our DFT code, with the learned potential PET-MAD choosing the steps, 10 runs (145 atoms): 88 to 311 s each on 16 vCPUs (AMD EPYC, AMD EPYC 9755, Intel Xeon).", "r²SCAN+rVV10 single point in our DFT code, with a search for lower electronic states, 38 runs (145 atoms): 157 to 1,072 s each on 16 vCPUs (AMD EPYC, AMD EPYC 9755, Intel Xeon).", "search for the step's paths with the learned potential PET-MAD and D3(BJ) (145 atoms): 4,723 s on 16 vCPUs (Intel Xeon).", "r²SCAN+rVV10 search for saddles and their ends in our DFT code, with the learned potential PET-MAD choosing the steps, 2 runs (145 atoms): 9,170 to 35,628 s each on 16 vCPUs (Intel Xeon).", "rev-vdW-DF2 single point in our DFT code, with a search for lower electronic states (145 atoms): 133 s on 16 vCPUs (Intel Xeon).", "RPBE single point in our DFT code, with a search for lower electronic states (145 atoms): 67 s on 16 vCPUs (AMD EPYC).", "HSE06-D3(BJ) single point in our DFT code, with a search for lower electronic states (145 atoms): 26 s on one H100.", "rev-vdW-DF2 single points on 8 structures in our DFT code, with a search for lower electronic states (145 atoms): 1,173 s on 16 vCPUs (AMD EPYC).", "RPBE single points on 8 structures in our DFT code, with a search for lower electronic states (145 atoms): 2,053 s on 16 vCPUs (Intel Xeon 6975P-C).", "HSE06-D3(BJ) single points on 8 structures in our DFT code, with a search for lower electronic states (145 atoms): 216 s on one H100.", "r²SCAN+rVV10 force constants by finite differences in our DFT code, 9 runs (145 atoms): 395 to 3,510 s each on 16 vCPUs (AMD EPYC, Intel Xeon)."]}